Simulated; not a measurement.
{"formula": "RbIF4", "space_group": "C2/c", "property": "band gap", "method": {"name": "HSE06, without phonons or spin–orbit coupling, but for the values that name the coupling", "program": "dft"}, "notes": ["HSE06's band edges were sought on its k-mesh, at points where the ground state's bands lie at or near their edges, and where its own levels pointed to a narrower gap. So a place that symmetry doesn't fix is usually taken from those bands, and is only rough.", "The change that spin–orbit coupling makes to the gap is from HSE06 made self-consistent with it.", "Coordinates of k are in the reciprocal axes of the conventional cell."], "caution": "The crystal's structure or ground state is in some doubt; see the notes after the results.", "values": {"band_gap_eV": 4.64, "gap_type": "indirect", "valence_top_at": "near k = (0, 0.6, 0)", "conduction_bottom_at": "zone-boundary point k = (1, 0, 0)", "least_direct_gap_eV": 4.82, "least_direct_gap_at": "near k = (0.72, 0.36, 0.13)", "band_gap_with_spin_orbit_eV": 4.6, "least_direct_gap_with_spin_orbit_eV": 4.74}, "structure": {"cell": {"a": 10.698, "b": 4.763, "c": 9.466, "beta": 97.92}, "sites": [["Rb", "4e", 0, 0.245, 0.25], ["I", "4c", 0.25, 0.25, 0], ["F", "8f", 0.0611, 0.2458, 0.9272], ["F", "8f", 0.2743, 0.4514, 0.3533]], "relaxed_in": "r²SCAN", "starting_structure": "a calculated one from the Alexandria database"}, "ground_state": {"method": "r²SCAN", "program": "dft", "energy_above_hull_meV_per_atom": 26, "band_gap_eV": 3.57, "band_gap_with_spin_orbit_eV": 3.52, "magnetic_order": "none"}, "notes_on_the_results": {"notes": ["The remaining notes are on the crystal's structure and ground state.", "The crystal's relaxation moved far from the starting structure."], "on_the_method": {"known_error": "In our tests on ten ionic halides to which it gave 4 to 6 eV, HSE06 was 1.1 to 2.6 eV narrower than the measured band gap."}}, "run_times": {"this_property": ["HSE06 single point with band energies, 2 runs (12 atoms, 24 k-points): 9 s (bands at 7 k-points) and 9 s (bands at 2 k-points) on 16 vCPUs (AMD EPYC).", "HSE06+SOC single point with band energies (12 atoms, 24 k-points, bands at 2 k-points): 83 s on 16 vCPUs (AMD EPYC).", "Together these used 27 vCPU-minutes."]}}